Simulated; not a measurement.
{"formula": "Sr2Mg3Ir2", "space_group": "C2/m", "property": "orbital make-up of the electronic states", "method": {"name": "r²SCAN, with Löwdin's projections of the states", "program": "our DFT code", "known_error": "In our tests on 61 crystals, our DFT code and VASP agreed within 0.05 eV on a centre and 1 point on a share nine times in ten, but another choice of orbitals often changes a share by 10 to 60% of itself, and typically moves a centre by 0.1 eV, or by 0.3 for an early metal's d and 0.7 for a metal's p."}, "notes": ["Our DFT code projects the states on free atoms' orbitals, made orthogonal by Löwdin's method, and our own script averages over energy, so counts and shares are approximate.", "A shell's centre is the mean energy of the middle 80% of its filled states, over all its element's atoms, and its marks are the means around their 10% and 90% points. Its count includes its share of the bonds, so a formally empty shell has one too.", "Energies are from the Fermi level, and states are counted down to −12 eV. A shell may have gaps between its marks, so its centre is a mean and needn't be a level. Weight in a distant band can pull a mark far out, and the centre too.", "Densities of states are of both spins, and are converged to about 5%, except beside narrow peaks and in dips. Those at the Fermi level are averaged over about 0.1 eV, so beside a steep edge they take in its tail.", "The empty d shell of Sr is projected on for the shares, and not for the counts.", "The d shell of Sr is wide enough to take in part of the neighbours' states, so its weight at the Fermi level can be too high.", "These states are calculated without spin–orbit coupling, which would split Ir 5d."], "caution": "Some of these results are doubtful; see the notes after them.", "structure": {"cell": {"a": 11.109, "b": 4.349, "c": 7.683, "beta": 116.62}, "sites": [["Sr", "4i", 0.3582, 0, 0.2156], ["Mg", "2a", 0, 0, 0], ["Mg", "4i", 0.155, 0, 0.4299], ["Ir", "4i", 0.3669, 0, 0.7994]], "relaxed_in": "r²SCAN", "starting_structure": "a calculated one from the Alexandria database"}, "values": {"filled_shells": {"Ir 5d": {"electrons_per_atom": 8.8, "centre_eV": -1.88, "lower_mark_eV": -2.9, "upper_mark_eV": -1.0}}, "states_at_the_fermi_level_per_eV_per_atom": 0.41, "mean_states_per_eV_per_atom_in_ranges_from_the_fermi_level": {"−1.5 to 0 eV": 0.73, "−0.3 to 0 eV": 0.41, "0 to 0.3 eV": 0.46, "0 to 1.5 eV": 0.49}, "shares_at_the_fermi_level_percent": {"Ir 5d": 28, "Sr 4d": 28, "the rest": 44}, "states_at_the_fermi_level_per_eV_per_atom_of_its_element": {"Sr 4d": 0.4, "Ir 5d": 0.41}}, "ground_state": {"method": "r²SCAN", "program": "our DFT code", "energy_above_hull_meV_per_atom": 31, "magnetic_order": "none"}, "notes_on_the_results": {"notes": ["Within 1.5 eV of the Fermi level the density of states, per eV and atom and averaged over about 0.1 eV, is highest (1.73) at the lower end of that range. Within 1.5 eV of the Fermi level it is lowest (0.41) at −0.15 eV.", "The rest of the states lies in shells that aren't named, such as most elements' outer s, or in no orbital, as between the atoms. At the Fermi level it is so large that the named shells are a poor description. Most metals' empty p shells aren't projected on, so their neighbours' counts and shares take in part of that weight."]}, "run_times": {"this_property": ["Our DFT code, r²SCAN single point with density of states, 2 runs (7 atoms, 10×10×10 k-mesh, 18×18×18 k-mesh for the density of states): 67 s to 1.8 min each on 16 vCPUs (AMD EPYC).", "Of these, the runs added for the analysis of the shells (methods run: r²SCAN) used 18 vCPU-minutes.", "Of these, the runs added for the analysis of the Fermi level (methods run: r²SCAN) used 28 vCPU-minutes.", "A calculation may also rest on runs that weren't added for it."]}}